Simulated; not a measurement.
{"formula": "KCo2Se2", "space_group": "I4/mmm", "property": "lattice thermal conductivity", "of": {"temperature_K": 300}, "method": {"name": "the phonons' Boltzmann equation with three-phonon, four-phonon and isotope scattering but none by spins, and wave-like tunnelling between branches, on forces from r²SCAN", "program": "The DFT code, phono3py 4.13 and FourPhonon 1.3, with our own scripts for the force constants", "known_error": "Our test against measurement left out runs that failed such a check."}, "notes": ["The crystal is taken as perfectly ordered, and any mixing of its elements on one kind of site, as in a solid solution, would usually lower the conductivity, and greatly if their masses differ widely.", "Wavevectors q are in the reciprocal axes of the conventional cell.", "The remaining notes are on the crystal's structure and ground state.", "r²SCAN's large moments can open a gap in a chalcogenide or pnictide of Fe, Co or Ni that is really a metal, as FeSe is, though a real gap may also be over twice as wide.", "r²SCAN can choose the wrong magnetic order, or give one to a crystal that really has none.", "r²SCAN puts the magnetic metals Cr, Fe and Co too low in energy beside many of their compounds, so this crystal's energy above the hull may be too high."], "caution": "Some of these results are doubtful; see the notes after them.", "values": {"conductivity_W_per_m_K": null}, "structure": {"cell": {"a": 3.817, "c": 14.336}, "sites": [["K", "2a", 0, 0, 0], ["Co", "4d", 0, 0.5, 0.25], ["Se", "4e", 0, 0, 0.3561]], "relaxed_in": "r²SCAN", "starting_structure": "a calculated one from the Materials Project"}, "ground_state": {"method": "r²SCAN", "program": "dft", "energy_above_hull_meV_per_atom": 45, "magnetic_order": "antiferromagnetic", "kind_of_order_is_decided_in_this_method": false}, "notes_on_the_results": {"notes": ["Those differ slightly, which adds to the error of any difference between the runs, and can by itself fail a check.", "The conductivity isn't settled, since the fitted force constants miss the harmonic forces by 16.6%, where the limit is 15%. That is a failure of the fit, which in a magnet or a metal can come of the electrons changing their state as the atoms move.", "The fitted force constants miss the cubic forces by 52.0%, where the limit is 25%. That is a failure of the fit, which in a magnet or a metal can come of the electrons changing their state as the atoms move. In displacements as large as thermal motion's at 300 K the cubic forces are 31.8% of the harmonic ones, and we trust force constants of the lattice at rest only up to 30%. Its phonons' widths are on average 2.8% of their frequencies. The solution itself came to 1.67 W/(m K), as a mean over directions. That and the figures below may be far off, and count as no values. In our tests, crystals that were too anharmonic mostly came out at 0.4 to 0.9 times their measured conductivities, but CuI at 4 times. The force constants were fitted to the forces in 30 randomly displaced supercells, without the long-range forces of Born charges, which couldn't be calculated.", "By direction, the solution came to 2.14 W/(m K) in the plane of a and b, and 0.72 along c.", "The forces are those of the antiferromagnetic state that was calculated, at 0 K. Its spins then have less symmetry than the crystal, so the fit averages the force constants over their domains, and misses the harmonic forces by 16.6%. Heat that the spins carry is left out, and so is their scattering of phonons. That scattering would lower the lattice's part, above all where the spins are disordered. In our test at 300 K, MnF₂, MnO and MnTe, and NiO and Fe₂O₃ with a U, came out at 0.7 to 1.4 times their measured conductivities, but Cr₂O₃ at 3.4 times.", "The heat capacity is 1.90 MJ/(m³ K). In displacements as large as classical thermal motion's, the cubic forces are 32% of the harmonic ones. The strongest bonds set that figure, which says little of a loosely held atom. Over all the modes, most of which carry little heat, the phonons' widths are on average 2.8% of their frequencies. Four-phonon collisions make 15% of the scattering of those that carry the heat.", "Half of the heat is carried by phonons below 60 cm⁻¹, and nine tenths below 132, in a spectrum that reaches 242. Half is carried by free paths of over 6.3 nm, in modes that hold 3.8% of the heat capacity. Half is carried by phonons that are faster than 1.7 km/s, and half by those that live longer than 3.5 ps. These medians follow whichever modes still carry the heat, so more scattering can raise them. Those figures are of the mean over directions. In the worst one, half of the heat is carried by modes that hold 0.66% of the heat capacity, and the carriers' velocities have a median component that way of 1.2 km/s, and their lifetimes a median of 4.9 ps. In the best, those are 2.7%, 1.4 km/s and 3.4 ps.", "By frequency, in steps of 20 cm⁻¹ from zero, the shares of the heat are 6, 21, 23, 18, 11, 8, 4, 2 and 3%, with 4% above 180. By branch, counted from the lowest at each wavevector, the first 6 carry 18, 25, 28, 7, 4 and 4%, and the other 9 together 14%.", "These are the 8 modes with the largest shares of the heat on this mesh of 2,890 wavevectors, each with its number of equivalent wavevectors, its frequency, speed and lifetime, and their joint share: branch 3 at q = (1/17, 0, 0), ×4, 23 cm⁻¹, 4.4 km/s, 25 ps, 3.3%; branch 3 at q = (1/17, 0, 1/5), ×8, 26 cm⁻¹, 4.0 km/s, 15 ps, 2.6%; branch 2 at q = (1/17, 1/17, 0), ×4, 22 cm⁻¹, 2.8 km/s, 41 ps, 1.9%; branch 2 at q = (1/17, 1/17, 1/5), ×8, 23 cm⁻¹, 2.7 km/s, 22 ps, 1.6%; branch 3 at q = (2/17, 1/17, 1/5), ×16, 47 cm⁻¹, 3.7 km/s, 6.0 ps, 1.4%; branch 2 at q = (1/17, 0, 1/5), ×8, 18 cm⁻¹, 2.5 km/s, 18 ps, 1.3%; branch 3 at q = (0, 0, 1/5), ×2, 17 cm⁻¹, 3.7 km/s, 32 ps, 1.2%; branch 3 at q = (2/17, 0, 1/5), ×8, 46 cm⁻¹, 3.9 km/s, 9.0 ps, 1.2%. The modes nearest Γ also stand for the longer waves that the mesh misses, so their shares, and those of the lowest frequencies, depend on the mesh.", "It would be 19% higher without four-phonon scattering, 1% higher with one isotope of each element, and 1% lower by relaxation times, which treat every collision as resisting the flow. Tunnelling between modes gives 6% of it, or 0.10 W/(m K), which is left out of the shares of the heat above. Our own correction for the longest sound waves, which phono3py's mesh samples poorly, gives 6% of the conductivity. In grains of 100 nm, whose walls scatter every phonon, it is 1.46 W/(m K), or 87% as much. That includes 0.10 W/(m K) of tunnelling, which was calculated again with the walls' scattering added to the modes' widths. Of the heat in those grains, tunnelling aside, half is carried below 65 cm⁻¹ and nine tenths below 145, and the lowest three branches carry 67%. With tunnelling, the conductivity within such a grain is 1.88 W/(m K) along a, 1.88 along b and 0.61 along c. Tunnelling isn't calculated again for the mean values without four-phonon scattering and with one isotope of each element, but is held at 0.10 W/(m K).", "By the fitted force constants, the lowest optical mode at Γ is 87 cm⁻¹, moving the atoms mostly perpendicular to c, with 58% of its kinetic energy on Se and 42% on Co; and the lowest mode of the waves that double the cell, at the zone-boundary point q = (0, 0, 1), is 32 cm⁻¹, moving the atoms mostly perpendicular to c, with 53% of its kinetic energy on Se and 47% on Co. Under 40 cm⁻¹ the fit can be off by tens of cm⁻¹, and can hide a weak instability. A mode can be low because its atoms are heavy, so these shares needn't show which atom is held most loosely.", "A separate calculation of its harmonic spectrum, by frozen waves, found no imaginary mode at its own wavevectors.", "The remaining notes are on the crystal's structure and ground state.", "In its magnetic order, a distortion strains the crystal by up to 0.4% and shifts atoms by up to 0.09 Å, which is averaged out in the structure that is given."]}, "run_times": {"this_property": ["Drawing of randomly displaced supercells: 1 s on 4 vCPUs (AMD EPYC).", "r²SCAN single point, 34 runs (spin-polarised): from 2.7 min (60 atoms, 12 k-points) to 37 min (100 atoms, 32 k-points) on 16 vCPUs, summing to 6.3 h.", "PBEsol+U single point (20 atoms, 45 k-points, spin-polarised): 44 s on 4 vCPUs (AMD EPYC).", "PBEsol+U search for the lowest filling of the orbitals, 3 runs (20 atoms, 9 k-points, spin-polarised, light settings): 74 s to 12 min each on 4 vCPUs (AMD EPYC), summing to 18 min.", "PBEsol+U single point, 5 runs (20 atoms, spin-polarised): from 27 s (24 k-points, light settings) to 2.0 min (45 k-points) on 4 vCPUs (AMD EPYC), summing to 6.2 min.", "PBEsol+U single point (20 atoms, 192 k-points, spin-polarised): 2.2 min on 16 vCPUs (Intel Xeon).", "PBEsol+U relaxation, 4 runs (20 atoms, spin-polarised): from 72 s (108 k-points, 2 steps) to 1.9 min (48 k-points, 10 steps) on 16 vCPUs (AMD EPYC), summing to 6.1 min.", "PBEsol+U single point with band energies, 2 runs (20 atoms, 108 k-points, spin-polarised): 56 s (bands at 15 k-points) and 96 s (bands at 104 k-points) on 16 vCPUs (AMD EPYC).", "PBEsol+U DFPT permittivity and Born charges with their ground state (20 atoms, 108 k-points, 432-point k-mesh for the field's response in a reduced basis, spin-polarised): 29 min on 32 vCPUs (Intel Xeon).", "phono3py and FourPhonon, phonon Boltzmann transport with three-phonon scattering and randomly sampled four-phonon processes, after a fit of force constants to given forces (5 atoms, 2,890 three-phonon q-points): 3.3 min on 16 vCPUs (AMD EPYC).", "Together these used 122 vCPU-hours."]}}